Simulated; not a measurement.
{"formula": "CaNi5", "space_group": "P6/mmm", "property": "surface energy and work function", "of": {"face": "(1 0 -1 0)", "terminations": ["CaNi, with Ni at 1.41 Å beneath it as cut", "Ni, with 2 Ni at 0.71 Å beneath it as cut"]}, "method": {"name": "r²SCAN on a slab", "program": "dft", "known_error": "In our r²SCAN tests on four faces of Fe and Ni, work functions were 0.25 to 1.0 eV too low, and Fe's mean surface energy matched measurement; other magnets' are untested."}, "notes": ["The slab was started in the crystal's magnetic order, and no other was tried at the face.", "The surface stress is rough: in our test on one face of a metal, it went from 0.8 to 1.9 N/m with the mesh and the thickness.", "The moments are sizes, for each element's outermost atoms, however deep those lie. Each is within a sphere whose radius is about 0.4 of its atom's shortest bond, so a change in that bond at the face changes the value by that alone.", "The cut breaks 36.9 Ca–Ni (2.82 to 3.12 Å) and 26.3 Ni–Ni (2.40 to 2.82 Å) bonds per nm², for the two new faces together.", "The slab's two sides differ, so its energy and stress are their means, and any pair of numbers is in the order of the terminations.", "The slab is bare and stoichiometric. A learned potential (PET-OMat) chose its cut and starting positions, from which r²SCAN relaxed it, with its middle held. A reconstruction may have been missed, and no other thickness was tried.", "The remaining notes are on the crystal's structure and ground state.", "r²SCAN can give a metal moments that are too large, or that the real one lacks, and can choose the wrong order."], "values": {"mean_surface_energy_J_per_m2": 1.73, "work_function_eV": [3.24, 4.9], "mean_tensile_surface_stress_averaged_over_directions_N_per_m": 1.3, "outer_atoms_move_out_from_slab_middle_A": [{"Ca": 0.05, "Ni": -0.1}, {"Ni": -0.18}], "moment_within_spheres_of_topmost_atoms_μB": [{"Ni": 0.61}, {"Ni": 0.9}], "their_moment_within_spheres_in_the_crystal_μB": [{"Ni": 0.62}, {"Ni": 0.57}]}, "structure": {"cell": {"a": 4.885, "c": 3.887}, "sites": [["Ca", "1a", 0, 0, 0], ["Ni", "2c", "1/3", "2/3", 0], ["Ni", "3g", 0.5, 0, 0.5]], "relaxed_in": "r²SCAN", "starting_structure": "a calculated one from the Materials Project", "slab": {"atoms": 18, "thickness_A": 12.7, "surface_cell": {"a": 3.89, "b": 4.88, "gamma": 90.0}}}, "ground_state": {"method": "r²SCAN", "program": "dft", "energy_above_hull_meV_per_atom": 1, "magnetic_order": "ferromagnetic"}, "run_times": {"this_property": ["The learned potential PET-OMat, first guess at the structure, which DFT may not use (6 atoms): 10 s on 4 vCPUs (Intel Xeon).", "The learned potential PET-OMat, screening and relaxations of candidate slabs, 3 runs (at most 96 atoms): from 41 s (1 face) to 2.6 min (12 faces) on 16 vCPUs (Intel Xeon), summing to 4.1 min.", "r²SCAN relaxation in a fixed cell, 5 runs (spin-polarised, cell with vacuum): from 29 s (18 atoms, 64 k-points, 4 steps) to 7.7 min (48 atoms, 24 k-points, 4 steps) on 16 vCPUs (AMD EPYC), summing to 16 min.", "r²SCAN single point, 7 runs (spin-polarised): from 30 s (18 atoms, 144 k-points, cell with vacuum) to 9.9 min (48 atoms, 54 k-points, cell with vacuum) on 16 vCPUs (AMD EPYC), summing to 24 min.", "r²SCAN single point, 2 runs (6 atoms, spin-polarised): 25 s (2,448 k-points) and 89 s (2,688 k-points) on 4 vCPUs (AMD EPYC).", "Together these used 12 vCPU-hours.", "These runs were for 5 cuts of its faces together."]}}